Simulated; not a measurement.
{"material": "In₂Se₃-tet on Bi₂Te₃", "family": "stacked monolayers of unlike semiconductors", "design": {"first": "Bi2Te3", "second": "In2Se3-tet"}, "what": "The band offsets of one monolayer on another. The barrier for an electron is the second sheet's conduction edge less the first's, and for a hole the first's valence edge less the second's. Where a sheet's two faces are of different elements, the one named last faces the other sheet. A polar sheet's free structure may be given either way up. No sheet's stability was tested. Structures are Cartesian, in Å.", "method": "The programs are VASP 6.6.1 (our patched build r9) and our DFT code, both without spin polarisation. Each free sheet is relaxed in r²SCAN+rVV10 in VASP, within its structure type, after a rough relaxation in PBEsol. Its band edges against the vacuum are from HSE06 in VASP, plus a shift by spin–orbit coupling. Its r²SCAN edges, which are given for comparison, are also VASP's, without the coupling. For Bi₂Te₃, the spin–orbit shift is the difference between HSE06's bands with and without the coupling, in our DFT code. That sheet's bands are then interpolated onto a finer k-mesh, with the help of r²SCAN's bands with the coupling, also from our DFT code. For In₂Se₃-tet, the spin–orbit shift is from r²SCAN in VASP. The rise in the vacuum level across In₂Se₃-tet is from HSE06 in VASP, without the coupling. A slightly strained common cell gives the spacing, the binding and the dipole that joining makes, which is added to the offsets. The stack is relaxed in r²SCAN+rVV10 in VASP, with no dipole correction, and then in our DFT code, with a dipole correction, to forces of 0.03 eV/Å. Its binding and dipole are from single points in r²SCAN+rVV10 in our DFT code, with a dipole correction and without spin–orbit coupling. The common cell stands for a twisted or incommensurate stack, on which the spacing and binding depend. The sheets' mixing of states and screening of each other are left out, as are excitons, and an alloy is one ordered cell. The check against measurements used only VASP, with spin–orbit shifts from r²SCAN, so the steps in our DFT code are untested against measurement.", "check_against_measurements": {"summary": "No barrier for electrons was scored against a measurement in this family. Five between dichalcogenides of Mo, W or Pt were missed by 0.07 eV on average (Baranowski 2017, Li 2021, Catanzaro 2023, Zhao 2024, Zhang 2025). The one that was found for another sheet, from MoS₂ into BN, is converted from two measurements for holes that disagree (Xing 2020, Huberich 2026), and the calculation is 1.3 eV under their mean. The barrier for holes failed its check, mostly through doubtful measurements that it missed by up to 2.8 eV, as from WSe₂ into SnS₂ (Zribi 2019). It was 0.4 to 0.5 eV too small into BN from three dichalcogenides (Ulstrup 2019, Sushko 2020, Magorrian 2022), and 0.4 too large from MoSe₂ into PbI₂ (Xiao 2020). From WS₂ into GaS it is 0.97 eV, against 0.58 for stoichiometric GaS and 0.92 for a sulphur-poor film (Lu 2021). The least change below is a guess from those misses. No binding energy was checked.", "properties": {"barrier for electrons": {"bar": "unchecked", "least_change_taken_as_resolved": "0.6 eV"}}, "failed": {"barrier for holes": "an error in a change of 1.12 eV, against a bar of 0.35 and 1.07 for predicting no change, mostly through three doubtful measurements among nine"}}, "caution": "Some of these results are doubtful; see the notes after them.", "first": {"name": "Bi2Te3", "formula": "Bi2Te3", "structure_type": "five planes, like Bi₂Te₃", "edges_against_the_facing_vacuum_eV": {"r2SCAN": {"valence": -5.629, "conduction": -4.309}, "HSE06": {"valence": -5.79, "conduction": -4.307}, "HSE06_with_spin_orbit_shift": {"valence": -5.586, "conduction": -5.146}}, "edges_in_this_cell's_zone": ["0.28 Å⁻¹ from Γ", "Γ"], "gap_eV": 0.439, "least_direct_gap_eV": 0.609, "vacuum_rise_from_far_to_facing_side_eV": -0.0, "before_relaxing": {"symbols": ["Te", "Bi", "Te", "Bi", "Te"], "cell": [[4.5, 0.0, 0.0], [-2.25, 3.897114, 0.0], [0.0, 0.0, 20.0]], "positions": [[0.0, 0.0, 7.0], [0.0, 2.598076, 8.5], [2.25, 1.299038, 10.0], [0.0, 0.0, 11.5], [0.0, 2.598076, 13.0]]}, "relaxed": {"symbols": ["Te", "Bi", "Te", "Bi", "Te"], "cell": [[4.37051, 0.0, 0.0], [-2.185255, 3.784972, 0.0], [0.0, 0.0, 21.554565]], "positions": [[0.0, 0.0, 7.0], [-0.0, 2.523315, 8.7212], [2.185255, 1.261657, 10.777283], [-0.0, 0.0, 12.833365], [0.0, 2.523315, 14.554565]]}}, "second": {"name": "In2Se3-tet", "formula": "In2Se3", "structure_type": "the polar α form, whose octahedral In is nearer the other sheet for oct, and whose tetrahedral In for tet", "edges_against_the_facing_vacuum_eV": {"r2SCAN": {"valence": -5.31, "conduction": -4.104}, "HSE06": {"valence": -5.556, "conduction": -3.999}, "HSE06_with_spin_orbit_shift": {"valence": -5.501, "conduction": -3.997}}, "edges_in_this_cell's_zone": ["Γ", "Γ"], "gap_eV": 1.504, "least_direct_gap_eV": 1.504, "vacuum_rise_from_far_to_facing_side_eV": -1.433, "before_relaxing": {"symbols": ["Se", "In", "Se", "In", "Se"], "cell": [[4.0348, 0.0, 0.0], [-2.0174, 3.494239, 0.0], [0.0, 0.0, 20.217328]], "positions": [[0.0, 0.0, 7.0], [0.0, 2.329493, 8.199109], [0.0, 2.329493, 10.819109], [2.0174, 1.164746, 12.018218], [0.0, 0.0, 13.217328]]}, "relaxed": {"symbols": ["Se", "In", "Se", "In", "Se"], "cell": [[4.032916, 0.0, 0.0], [-2.016458, 3.492607, 0.0], [0.0, 0.0, 20.744168]], "positions": [[0.0, 0.0, 7.0], [-0.0, 2.328405, 8.237844], [-0.0, 2.328405, 10.748834], [2.016458, 1.164202, 12.42927], [0.0, 0.0, 13.744168]]}}, "alignment": "type II, with electrons in Bi₂Te₃ and holes in In₂Se₃-tet, 0.37 eV apart", "barriers_from_first_into_second_eV": {"electron": 1.139, "hole": -0.074}, "stack": {"principal_strains": [[0.0234, 0.0234], [-0.0219, -0.0219]], "spacing_A": 3.513, "rigid_binding_meV_per_A2": 12.62, "rise_of_second_sheet_by_the_dipole_eV": -0.01, "before_relaxing": {"symbols": ["Te", "Bi", "Te", "Bi", "Te", "Te", "Bi", "Te", "Bi", "Te", "Te", "Bi", "Te", "Bi", "Te", "Te", "Bi", "Te", "Bi", "Te", "Te", "Bi", "Te", "Bi", "Te", "Te", "Bi", "Te", "Bi", "Te", "Te", "Bi", "Te", "Bi", "Te", "Se", "In", "Se", "In", "Se", "Se", "In", "Se", "In", "Se", "Se", "In", "Se", "In", "Se", "Se", "In", "Se", "In", "Se", "Se", "In", "Se", "In", "Se", "Se", "In", "Se", "In", "Se", "Se", "In", "Se", "In", "Se", "Se", "In", "Se", "In", "Se", "Se", "In", "Se", "In", "Se"], "cell": [[11.834042, 0.0, 0.0], [-5.917021, 10.248583, 0.0], [0.0, 0.0, 31.727733]], "positions": [[7.607599, 1.464083, 7.0], [5.071732, 0.976055, 8.7212], [5.917022, 3.416194, 10.777283], [7.607599, 1.464083, 12.833365], [5.071732, 0.976055, 14.554565], [6.76231, 5.856333, 7.0], [4.226444, 5.368305, 8.7212], [5.071733, 7.808444, 10.777283], [6.76231, 5.856333, 12.833365], [4.226444, 5.368305, 14.554565], [3.381155, 2.928166, 7.0], [0.845289, 2.440139, 8.7212], [1.690578, 4.880278, 10.777283], [3.381155, 2.928166, 12.833365], [0.845289, 2.440139, 14.554565], [0.0, 0.0, 7.0], [3.381155, 9.760555, 8.7212], [10.143465, 1.952111, 10.777283], [0.0, 0.0, 12.833365], [3.381155, 9.760555, 14.554565], [2.535867, 7.320416, 7.0], [0.0, 6.832388, 8.7212], [0.84529, 9.272527, 10.777283], [2.535867, 7.320416, 12.833365], [0.0, 6.832388, 14.554565], [-0.845288, 4.39225, 7.0], [8.452887, 3.904222, 8.7212], [-2.535866, 6.344361, 10.777283], [-0.845288, 4.39225, 12.833365], [8.452887, 3.904222, 14.554565], [-1.690577, 8.784499, 7.0], [-4.226444, 8.296472, 8.7212], [2.535867, 0.488028, 10.777283], [-1.690577, 8.784499, 12.833365], [-4.226444, 8.296472, 14.554565], [-3.63468, 7.002388, 17.983565], [-1.66234, 5.863657, 19.221409], [-1.66234, 5.863657, 21.732399], [8.199362, 4.724926, 23.412835], [-3.63468, 7.002388, 24.727733], [0.31, 7.002388, 17.983565], [2.282341, 5.863657, 19.221409], [2.282341, 5.863657, 21.732399], [0.31, 4.724926, 23.412835], [0.31, 7.002388, 24.727733], [4.254681, 7.002388, 17.983565], [6.227022, 5.863657, 19.221409], [6.227022, 5.863657, 21.732399], [4.254681, 4.724926, 23.412835], [4.254681, 7.002388, 24.727733], [-1.66234, 3.586194, 17.983565], [0.31, 2.447463, 19.221409], [0.31, 2.447463, 21.732399], [10.171702, 1.308732, 23.412835], [-1.66234, 3.586194, 24.727733], [2.282341, 3.586194, 17.983565], [4.254681, 2.447463, 19.221409], [4.254681, 2.447463, 21.732399], [2.28234, 1.308732, 23.412835], [2.282341, 3.586194, 24.727733], [6.227021, 3.586194, 17.983565], [8.199362, 2.447463, 19.221409], [8.199362, 2.447463, 21.732399], [6.227021, 1.308732, 23.412835], [6.227021, 3.586194, 24.727733], [0.31, 0.17, 17.983565], [-3.63468, 9.279851, 19.221409], [-3.63468, 9.279851, 21.732399], [6.227021, 8.14112, 23.412835], [0.31, 0.17, 24.727733], [4.254681, 0.17, 17.983565], [0.310001, 9.279851, 19.221409], [0.310001, 9.279851, 21.732399], [-1.66234, 8.14112, 23.412835], [4.254681, 0.17, 24.727733], [8.199362, 0.17, 17.983565], [4.254682, 9.279851, 19.221409], [4.254682, 9.279851, 21.732399], [2.282341, 8.14112, 23.412835], [8.199362, 0.17, 24.727733]]}, "relaxed": {"symbols": ["Te", "Bi", "Te", "Bi", "Te", "Te", "Bi", "Te", "Bi", "Te", "Te", "Bi", "Te", "Bi", "Te", "Te", "Bi", "Te", "Bi", "Te", "Te", "Bi", "Te", "Bi", "Te", "Te", "Bi", "Te", "Bi", "Te", "Te", "Bi", "Te", "Bi", "Te", "Se", "In", "Se", "In", "Se", "Se", "In", "Se", "In", "Se", "Se", "In", "Se", "In", "Se", "Se", "In", "Se", "In", "Se", "Se", "In", "Se", "In", "Se", "Se", "In", "Se", "In", "Se", "Se", "In", "Se", "In", "Se", "Se", "In", "Se", "In", "Se", "Se", "In", "Se", "In", "Se"], "cell": [[11.834042, 0.0, 0.0], [-5.917021, 10.248583, 0.0], [0.0, 0.0, 31.888718]], "positions": [[7.626144, 1.509802, 7.097184], [5.086811, 1.022836, 8.76377], [5.936477, 3.46276, 10.792234], [7.630773, 1.513157, 12.793592], [5.110899, 1.032755, 14.454283], [6.77505, 5.900635, 7.097151], [4.244219, 5.411747, 8.76313], [5.087887, 7.847333, 10.773804], [6.774172, 5.901365, 12.808047], [4.234219, 5.39046, 14.471955], [3.402885, 2.969899, 7.096248], [0.859175, 2.483382, 8.75938], [1.704953, 4.915994, 10.778493], [3.396033, 2.971476, 12.797851], [0.846822, 2.474794, 14.466216], [0.014794, 0.041726, 7.092084], [3.400734, 9.805199, 8.762443], [10.159544, 1.996698, 10.7568], [0.019385, 0.045047, 12.78394], [3.422584, 9.790164, 14.451985], [2.547587, 7.358365, 7.101385], [0.015762, 6.875338, 8.76925], [0.8677, 9.318419, 10.786239], [2.561282, 7.357637, 12.780046], [0.001619, 6.873443, 14.416333], [-0.832047, 4.444017, 7.097891], [8.468192, 3.945765, 8.762436], [-2.529647, 6.393154, 10.786194], [-0.837929, 4.427685, 12.782165], [8.464258, 3.957447, 14.472392], [-1.669889, 8.829171, 7.100785], [-4.210388, 8.341939, 8.760985], [2.553577, 0.536833, 10.76223], [-1.680501, 8.838824, 12.773853], [-4.217218, 8.36815, 14.462544], [-3.626521, 6.936656, 17.968493], [-1.667859, 5.809635, 19.28826], [-1.667689, 5.829115, 21.789749], [8.189846, 4.686246, 23.458631], [-3.661366, 6.958643, 24.821688], [0.311403, 6.977933, 18.047111], [2.3019, 5.829382, 19.282837], [2.273234, 5.835638, 21.784575], [0.297779, 4.688207, 23.486339], [0.301446, 6.961341, 24.849542], [4.241536, 6.99491, 17.962656], [6.208137, 5.820525, 19.233827], [6.213853, 5.826626, 21.740456], [4.240897, 4.693506, 23.454606], [4.258215, 6.967603, 24.818048], [-1.654861, 3.553716, 17.956131], [0.319875, 2.407557, 19.233411], [0.303153, 2.416324, 21.739755], [10.160894, 1.272621, 23.445198], [-1.677606, 3.538907, 24.814532], [2.287884, 3.57259, 17.951891], [4.245985, 2.407311, 19.239217], [4.244487, 2.409808, 21.745594], [2.264728, 1.275062, 23.447301], [2.276803, 3.544859, 24.812661], [6.205981, 3.549326, 17.926003], [8.184393, 2.438674, 19.240361], [8.182505, 2.417442, 21.746293], [6.210408, 1.273458, 23.47718], [6.212019, 3.55695, 24.80775], [0.294133, 0.130143, 17.936138], [-3.676357, 9.219008, 19.256222], [-3.647296, 9.232924, 21.76046], [6.217435, 8.110722, 23.45178], [0.295896, 0.13849, 24.80338], [4.222908, 0.106093, 17.99008], [0.282688, 9.261031, 19.312553], [0.291935, 9.244076, 21.811576], [-1.675774, 8.106056, 23.512993], [4.227504, 0.149419, 24.828126], [8.147812, 0.146879, 17.98505], [4.231607, 9.271855, 19.249419], [4.232833, 9.247868, 21.754341], [2.271789, 8.11087, 23.505559], [8.194253, 0.151944, 24.825964]]}}, "notes_on_the_results": {"warnings": ["One barrier is too near zero for this method to settle the type of alignment."]}, "run_times": ["HSE06 bands of a free sheet in our DFT code, on 12×12 k-points (5 atoms): 51 s on 16 vCPUs (AMD EPYC).", "HSE06 bands of a free sheet with spin–orbit coupling in our DFT code, on 12×12 k-points (5 atoms): 3,155 s on 16 vCPUs (Intel Xeon).", "r²SCAN bands of a free sheet with spin–orbit coupling in our DFT code, on 24×24 k-points (5 atoms): 75 s on 16 vCPUs (Intel Xeon).", "relaxation in r²SCAN+rVV10, in our DFT code (80 atoms): 77 s on 16 vCPUs (AMD EPYC).", "single point in r²SCAN+rVV10, in our DFT code, 3 runs (35 to 80 atoms): 24 to 61 s each on 16 vCPUs (AMD EPYC, Intel Xeon)."]}